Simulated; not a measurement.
{"formula": "Sc5TiGa6", "space_group": "C2/m", "property": "orbital make-up of the electronic states", "method": {"name": "r²SCAN, with Löwdin's projections of the states", "program": "our DFT code", "known_error": "In our tests on 61 crystals, our DFT code and VASP agreed within 0.05 eV on a centre and 1 point on a share nine times in ten, but another choice of orbitals often changes a share by 10 to 60% of itself, and typically moves a centre by 0.1 eV, or by 0.3 for an early metal's d and 0.7 for a metal's p."}, "notes": ["Our DFT code projects the states on free atoms' orbitals, made orthogonal by Löwdin's method, and our own script averages over energy, so counts and shares are approximate.", "A shell's centre is the mean energy of the middle 80% of its filled states, over all its element's atoms, and its marks are the means around their 10% and 90% points. Its count includes its share of the bonds, so a formally empty shell has one too.", "Energies are from the Fermi level, and states are counted down to −17 eV. A shell may have gaps between its marks, so its centre is a mean and needn't be a level. Weight in a distant band can pull a mark far out, and the centre too.", "Densities of states are of both spins, and are converged to about 5%, except beside narrow peaks and in dips. Those at the Fermi level are averaged over about 0.1 eV, so beside a steep edge they take in its tail.", "The rest of the states lies in shells that aren't named, such as most elements' outer s, or in no orbital, as between the atoms. Most metals' empty p shells aren't projected on, so their neighbours' counts and shares take in part of that weight.", "The d shell of Sc is wide enough to take in part of the neighbours' states, so its weight in the filled states and at the Fermi level can be too high.", "The remaining notes are on the crystal's structure and ground state.", "r²SCAN can give a metal moments that are too large, or that the real one lacks, and can choose the wrong order."], "values": {"filled_shells": {"Sc 3d": {"electrons_per_atom": 1.9, "centre_eV": -1.8, "lower_mark_eV": -5.5, "upper_mark_eV": -0.3}, "Ti 3d": {"electrons_per_atom": 2.9, "centre_eV": -1.5, "lower_mark_eV": -4.3, "upper_mark_eV": -0.3}, "Ga 4s": {"electrons_per_atom": 1.2, "centre_eV": -6.62, "lower_mark_eV": -8.8, "upper_mark_eV": -3.3}, "Ga 4p": {"electrons_per_atom": 2.4, "centre_eV": -2.69, "lower_mark_eV": -6.7, "upper_mark_eV": -0.9}}, "states_at_the_fermi_level_per_eV_per_atom": 0.47, "mean_states_per_eV_per_atom_in_ranges_from_the_fermi_level": {"−1.5 to 0 eV": 0.58, "−0.3 to 0 eV": 0.51, "0 to 0.3 eV": 0.49, "0 to 1.5 eV": 0.68}, "shares_at_the_fermi_level_percent": {"Sc 3d": 57, "Ga 4p": 21, "Ti 3d": 15, "Ga 4s": 3, "the rest": 4}, "states_at_the_fermi_level_per_eV_per_atom_of_its_element": {"Sc 3d": 0.64, "Ti 3d": 0.82, "Ga 4s": 0.027, "Ga 4p": 0.2}}, "structure": {"cell": {"a": 14.436, "b": 6.047, "c": 4.986, "beta": 93.65}, "sites": [["Sc", "2a", 0, 0, 0], ["Sc", "4i", 0.1683, 0, 0.6795], ["Sc", "4i", 0.3324, 0, 0.3133], ["Ti", "2b", 0, 0.5, 0], ["Ga", "4h", 0, 0.2604, 0.5], ["Ga", "8j", 0.1604, 0.2562, 0.1824]], "relaxed_in": "r²SCAN", "starting_structure": "a calculated one from the Alexandria database"}, "ground_state": {"method": "r²SCAN", "program": "our DFT code", "energy_above_hull_meV_per_atom": 52, "magnetic_order": "antiferromagnetic"}, "notes_on_the_results": {"notes": ["Within 1.5 eV of the Fermi level the density of states, per eV and atom and averaged over about 0.1 eV, is highest (0.88) at +1.00 eV. Within 1.5 eV of the Fermi level it is lowest (0.44) at −0.60 eV."]}, "run_times": {"this_property": ["Our DFT code, r²SCAN single point with density of states (24 atoms, 7×7×7 k-mesh, 13×13×13 k-mesh for the density of states, spin-polarised): 11 min on 16 vCPUs (AMD EPYC)."]}}